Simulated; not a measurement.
{"formula": "Ti2SbP", "space_group": "R3m", "property": "Bader charges", "method": {"name": "r²SCAN, with Bader's analysis of the density", "program": "our DFT code", "known_error": "In our tests on over 100 crystals, our DFT code's and VASP's mean charges of an element differed by 0.01 e in the median, and by about 0.3 e at most, in perchlorates, where our DFT code's match a calculation with all the electrons."}, "notes": ["A Bader charge is not an oxidation state: in a salt it's usually smaller, and in an alloy it also counts how the atoms share the space.", "Our own script averages the atoms' charges, and gives any maximum of the density on a bond between two like atoms of a non-metal or metalloid to those atoms.", "Electrons between the atoms, as in an electride, count as an atom's unless the density has a maximum there.", "The values leave out spin–orbit coupling."], "caution": "The crystal's structure or ground state is in some doubt; see the notes after the results.", "structure": {"cell": {"a": 3.611, "c": 19.196}, "sites": [["Ti", "3a", 0, 0, 0], ["Ti", "3a", 0, 0, 0.1992], ["Sb", "3a", 0, 0, 0.4319], ["P", "3a", 0, 0, 0.6007]], "relaxed_in": "r²SCAN", "starting_structure": "a calculated one from the Alexandria database"}, "values": {"mean_charges_e": {"Ti": 1.38, "Sb": -1.03, "P": -1.74}, "mean_basin_volumes_Å3": {"Ti": 10.8, "Sb": 28.6, "P": 22.1}}, "ground_state": {"method": "r²SCAN", "program": "our DFT code", "energy_above_hull_meV_per_atom": 70, "magnetic_order": "none"}, "notes_on_the_results": {"notes": ["The remaining notes are on the crystal's structure and ground state.", "The crystal lies 70 meV per atom above another structure of this formula, one from the Materials Project in space group P6_3/mmc.", "The ground state's bands, in r²SCAN, touch or overlap only slightly, and that functional can close a real gap."]}, "run_times": {"this_property": ["Our DFT code, r²SCAN single point with Bader charges (4 atoms, 2,916 k-points): 47 s on 4 vCPUs (Intel Xeon)."]}}